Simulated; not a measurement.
{"what": "Modifying a surface, as before an etch: OH replaced by Cl, on a rearranged form of hydroxylated tetragonal SrTiO₃(001), SrO-ended, with OH that bridge two Sr and lattice OH", "coverage": "8 exchanges in the cell, which is 6.6 per nm², or 2 for each (1×1) cell of the unreconstructed face (a tetragonal cell, with twice the cubic one's area)", "series": "The coverage changes, through 1, 2, 4, 6 and 8 in the cell.", "method": "Plane-wave PAW DFT in our DFT code, with a smooth cutoff centred on 570 eV, a Γ-centred 2×2 mesh, a dipole correction, and Gaussian smearing of 0.02 eV, extrapolated to zero. Slabs and gases were relaxed in r²SCAN+rVV10. RPBE, rev-vdW-DF2 and HSE06 are single points on the r²SCAN+rVV10 structures and lattice, and of those only rev-vdW-DF2 has dispersion. The cell keeps the untreated lattice, so a modified layer can be strained. Energies have no zero-point, thermal or spin–orbit terms, and none is a barrier. Each slab's energy had a search for lower electronic states, spin-polarised ones included (a lighter one in HSE06). Each gas is the lowest of a few shapes, in each functional's own lowest spin, which needn't be the measured ground state.", "starting_surface": "Sr₂₄Ti₁₆H₁₆O₆₄, over 121.1 Å². The slab was cut from the bulk crystal, with 5 planes, of which the lowest 2 are held. Water was split on it, at places that were sought with the learned potential PET-MAD and ranked in r²SCAN+rVV10. Its back has the same ending, which is held too. This slab is the plain cut of the crystal's low-temperature form, and leaves out any reconstruction of the real face. Its octahedra have turned to tilt mainly about an axis in the plane, unlike the bare slab's. Its indices are the cubic cell's. All that, and any count in its name, describes the surface as it was first made. A further search with nothing added, on learned potentials and then in DFT, found a rearranged form, which is the start here. Its energy against the first, in eV a cell, is -0.54 in r²SCAN+rVV10, -0.67 in RPBE and -0.52 in rev-vdW-DF2. Back bonds broken: none. New ones: none. A real surface needn't have this form.", "search": "Basin hopping with short anneals, on the learned potentials PET-MAD-XS and PET-MAD-S (1.6), which have no spin, tried 11,212 structures, with the added atoms on the surface, in its bonds and beneath it. From the lowest, 200 more were tried on another learned potential. The lowest from a search that began on the surface as it was first made was a start and a candidate too. The lowest structures with other added elements were also tried here, first on a learned potential. The surface's own atoms could move, but none was added or lost beyond the exchange, which fixes only the net composition. A structure didn't count if a molecule had come off (but for a hydride that hydrogen bonds hold), if two like added atoms had bonded, if one lay among the held atoms, or if it stood over 6 Å above the starting top. DFT calculated 22 of them and relaxed 16, with PET-MAD-S choosing the optimiser's steps. The lowest in this cell needn't be the real surface's form, nor one that it can reach.", "known_errors": "This surface's values haven't been checked against measurements. On elemental metals, r²SCAN+rVV10 overbound 14 measured adatoms by a mean 12% of their bonds (0.41 eV), and RPBE erred by 5%. Against nine measured enthalpies of reactions among main-group gases, the bare electronic energies were off by a mean 2% (0.16 eV) in r²SCAN+rVV10, 8% in RPBE, 5% in rev-vdW-DF2 and 2% in HSE06. Against four of tungsten's fluorides, which also lack spin–orbit coupling, r²SCAN+rVV10 overbound by a mean 7% (0.9 eV). Removal energies haven't been checked against measurements, and aren't etch rates. They can jump by several eV between coverages, with how well the hole heals. Of about 1,600 whose remaining atoms another calculation also reached, a fifth were over 10% lower with the rest in its lowest known form. RPBE's removal energies can be far below the others'. In one test each on Si, TiN and HfO₂, relaxing the slabs in RPBE at its own volume raised them by 1, 5 and 19% (up to 0.65 eV), which closed under a fifth of that difference. A second search, twice as hard and from another seed, ended over 0.05 eV a cell above or below the first in 3 of 78 plain overlayers, and in 33 of 76 rebuilt layers. Those 33 differed by a median 3% of the mean reaction energy (0.04 eV), and four by over 10%. On the same structures and one k-point, VASP differed from our DFT code by a mean 0.7% in both 173 reaction energies (0.01 eV) and 100 removal energies (0.03 eV). Lower structures can still have been missed. A rebuilt layer's shift of levels depends on the structure that its search ended in, which all the methods share. In 76 such layers a second search moved it by a mean 22% (0.24 eV) in r²SCAN+rVV10, and by up to 2 eV, with a change of sign. It moved 78 plain overlayers' shifts by a mean 4%, and seven of those by 0.05 to 0.5 eV.", "lowest_structure_in_r²SCAN+rVV10": "Back bonds broken in the cell, besides those of the atoms that were exchanged: 7. Added atoms that lie beneath a neighbour: 1. Atoms other than H, N, O, S and halogens that lie over 1.2 Å from the starting places that they best match: 2 Sr (up to 2.6 Å; 1 lifted by over 1.5 Å, and at most 2.2). New bonds among the surface's own atoms: 1 Sr–O. These changes count from the rearranged start. Of the back bonds of the surface as it was first made it breaks fewer (5), so some may only undo that rearrangement. New bonds to the starting surface's terminal groups aren't counted, though those can take part.", "reaction_energies_eV (negative is downhill)": [{"reaction": "OH(surface) + HCl(g) → Cl(surface) + H₂O(g)", "mean_from_the_starting_surface": {"r²SCAN+rVV10": -0.7, "RPBE": -0.78, "rev-vdW-DF2": -0.66, "HSE06": -0.74}, "methods_on_its_sign": "they agree", "mean_from_6_to_8_in_the_cell": {"r²SCAN+rVV10": -0.45, "RPBE": -0.55, "rev-vdW-DF2": -0.44, "HSE06": -0.52}}, {"reaction": "OH(surface) + 1/2 Cl₂(g) → Cl(surface) + 1/2 O₂(g) + 1/2 H₂(g)", "mean_from_the_starting_surface": {"r²SCAN+rVV10": 0.82, "RPBE": 0.68, "rev-vdW-DF2": 0.91, "HSE06": 0.89}, "methods_on_its_sign": "they agree"}], "taking_off_an_atom": {"about": "The energy to take one atom of the surface into the gas, alone or with ligands from within 5 Å. PET-MAD-S ranked up to 12 unlike atoms that have enough within that reach, mostly with only their own and the nearest others, and DFT relaxed what the easiest of those left behind. That had no further search, so each value is an upper bound on its reaction's energy in this cell. A lone atom was taken from a modified site. Bonds and moves are net changes, since a like atom can drop into the hole. Only these products were tried.", "from_this_surface": [{"leaves_as": "SrCl₂(g)", "its_unpaired_electrons_in_r²SCAN+rVV10": 0, "energy_eV": {"r²SCAN+rVV10": 3.81, "RPBE": 2.47, "rev-vdW-DF2": 3.57, "HSE06": 3.07}, "methods_on_the_sign": "they agree", "bonds_cut": {"Sr–O": 2, "Sr–Cl": 4}, "net_bonds_gained_by_the_rest": {"Sr–O": 3}, "its_ligands": "It had 2 of its 2 ligands already.", "atoms_tried": 8, "largest_move_of_the_rest_Å": 1.92}, {"leaves_as": "TiCl₄(g)", "its_unpaired_electrons_in_r²SCAN+rVV10": 0, "energy_eV": {"r²SCAN+rVV10": 8.51, "RPBE": 5.92, "rev-vdW-DF2": 7.71, "HSE06": 7.44}, "methods_on_the_sign": "they agree", "bonds_cut": {"Ti–O": 6, "Sr–Cl": 11, "Ti–Cl": 1}, "net_bonds_gained_by_the_rest": {"Sr–O": 7, "Sr–Cl": -1}, "its_ligands": "It had none of its 4 ligands, and took 4 from other atoms.", "atoms_tried": 2, "largest_move_of_the_rest_Å": 2.58}]}, "the_modified_layer": {"about": "All in r²SCAN+rVV10, as means over each group. For the surface's own atoms, two numbers are the values before and after the modification. Bonds are judged by distance. A back bond joins two of the starting surface's atoms, other than H and terminal groups, and counts as broken once it's 25% longer or another atom has gone into it. ICOHP (more negative for a stronger covalent bond, and not a bond energy) and the bond order ICOBI come from our DFT code's own, still provisional projection, and compare only between bonds of the same elements. Bader's charges are left out where their basins are in doubt. Löwdin's depend on the projection, and show only trends. An H on an anion can lie near enough to Sr to count as bonded to it, here and in the removals, which is only a contact.", "added_atoms": [{"atoms": "3 Cl, bonded to 2 Sr", "height_over_those_Å": 1.69, "Bader_charge_e": -0.81, "Löwdin_charge_e": -0.74, "Cl–Sr": {"length_Å": 2.813, "range_Å": [2.78, 2.9], "ICOHP_eV": -1.26, "ICOBI": 0.19}}, {"atoms": "3 Cl, bonded to 4 Sr and 1 Ti", "height_over_those_Å": 1.11, "Bader_charge_e": -0.81, "Löwdin_charge_e": -0.65, "Cl–Ti": {"length_Å": 2.862, "range_Å": [2.69, 3.0], "ICOHP_eV": -1.19, "ICOBI": 0.18}, "Cl–Sr": {"length_Å": 3.051, "range_Å": [2.91, 3.24], "ICOHP_eV": -0.7, "ICOBI": 0.09}}, {"atoms": "1 Cl, bonded to 3 Sr", "height_over_those_Å": 1.55, "Bader_charge_e": -0.8, "Löwdin_charge_e": -0.72, "Cl–Sr": {"length_Å": 2.903, "range_Å": [2.82, 3.02], "ICOHP_eV": -1.01, "ICOBI": 0.15}}, {"atoms": "1 Cl, bonded to 4 Sr and 1 Ti, with at least one of those over 0.6 Å above it", "height_over_those_Å": 0.85, "Bader_charge_e": -0.81, "Löwdin_charge_e": -0.67, "Cl–Ti": {"length_Å": 2.884, "ICOHP_eV": -1.07, "ICOBI": 0.16}, "Cl–Sr": {"length_Å": 3.023, "range_Å": [2.96, 3.11], "ICOHP_eV": -0.72, "ICOBI": 0.09}}], "lowest_and_highest_added_atom_over_the_starting_top_Å": [-1.93, 0.27], "mean_distance_to_the_nearest_like_added_atom_Å": {"Cl": 3.71}, "the_surface's_atoms": [{"atoms": "7 Sr, bonded to 3 Cl of the added atoms", "rise_Å": 0.23, "Bader_charge_e": [1.63, 1.62], "change_of_Löwdin_charge_e": -0.04, "back_bonds_an_atom": {"before": 6.0, "kept": 3.4, "broken": 0.6, "lost_in_the_exchange": 2.0, "new": {"O": 0.9}}, "kept_back_bonds": {"to": "O", "length_Å": [2.624, 2.629], "ICOHP_eV": [-0.68, -0.69], "ICOBI": [0.087, 0.085]}}, {"atoms": "1 lifted Sr, bonded to 4 Cl of the added atoms", "rise_Å": 2.19, "Bader_charge_e": [1.63, 1.64], "change_of_Löwdin_charge_e": -0.03, "back_bonds_an_atom": {"before": 6.0, "kept": 1.0, "broken": 3.0, "lost_in_the_exchange": 2.0}, "kept_back_bonds": {"to": "O", "length_Å": [2.569, 2.539], "ICOHP_eV": [-0.9, -0.93], "ICOBI": [0.117, 0.126]}}, {"atoms": "4 Ti, bonded to 1 Cl of the added atoms", "rise_Å": -0.08, "Bader_charge_e": [2.32, 2.27], "change_of_Löwdin_charge_e": -0.04, "back_bonds_an_atom": {"before": 6.0, "kept": 5.0, "lost_in_the_exchange": 1.0}, "kept_back_bonds": {"to": "O", "length_Å": [1.946, 1.921], "ICOHP_eV": [-4.65, -5.02], "ICOBI": [0.679, 0.769]}}], "broken_back_bonds_in_the_cell": 7}, "levels_eV": {"about": "The edges are the highest filled and lowest empty levels on the mesh, from the vacuum over the top face. The whole slab's are often states of its untreated back, so the upper half's take only levels with a third or more of their weight above about the starting slab's middle, and can jump by 1 eV or more as a level crosses that share. They are a thin slab's, which may be surface states, and aren't the bulk's ionisation energy or electron affinity.", "edges": {"r²SCAN+rVV10": {"before": {"whole_slab": [-4.96, -2.39], "upper_half": [-4.97, -2.39]}, "after": {"whole_slab": [-7.16, -4.92], "upper_half": [-7.16, -4.67]}}, "HSE06": {"before": {"whole_slab": [-5.65, -1.96], "upper_half": [-5.66, -1.96]}, "after": {"whole_slab": [-7.76, -4.51], "upper_half": [-7.76, -4.24]}}}, "rise_of_the_vacuum_level_over_the_held_atoms'_potential": {"r²SCAN+rVV10": 2.55, "RPBE": 2.47, "rev-vdW-DF2": 2.46, "HSE06": 2.57}}, "other_structures": {"others_that_r²SCAN+rVV10_relaxed_to_within_0.01_to_0.2_eV_a_cell": 3, "some_with_other_sites_or_bonds (which needn't be the next lowest)": [{"r²SCAN+rVV10_energy_above_this_one_eV_a_cell": 0.37, "added_atoms": "3 Cl bonded to 4 Sr and 1 Ti; 2 Cl bonded to 2 Sr; 2 Cl bonded to 3 Sr; 1 Cl bonded to 4 Sr and 1 Ti, with at least one of those over 0.6 Å above it. Broken bonds of the surface's own: 7. New ones: 3."}]}, "structure": {"about": "Relaxed in r²SCAN+rVV10, in Cartesian Å, and without its 68 deepest atoms.", "cell": [[11.005, 0.0, 0.0], [0.0, 11.005, 0.0], [0.0, 0.0, 32.0]], "added": ["Cl 1.64 4.53 15.16", "Cl 4.60 1.81 14.99", "Cl 1.11 8.86 14.98", "Cl 4.86 8.93 14.95", "Cl 8.31 8.28 13.28", "Cl 8.43 2.79 13.18", "Cl 5.38 5.58 13.18", "Cl 0.07 0.33 12.96"], "others": ["Sr 3.00 6.87 14.50", "Sr 3.14 10.93 13.50", "Sr 0.61 3.30 12.89", "Sr 5.30 2.68 12.40", "O 2.88 8.20 12.34", "O 10.84 5.64 12.33", "Sr 0.14 8.22 12.31", "O 5.37 0.03 12.29", "O 2.80 2.35 12.25", "Sr 8.34 5.54 12.22", "Sr 8.16 0.05 12.22", "Sr 5.47 8.37 12.20", "O 6.89 4.15 10.75", "O 9.60 9.63 10.67", "O 6.91 6.91 10.62", "O 1.32 4.07 10.57", "O 6.92 9.64 10.57", "Ti 0.10 5.50 10.55", "Ti 2.78 8.24 10.54", "O 1.32 9.62 10.54", "O 6.87 1.45 10.51", "Ti 2.72 2.70 10.49", "Ti 5.40 0.04 10.48", "O 4.20 4.09 10.42", "O 9.56 4.16 10.39", "O 9.60 6.93 10.33", "O 9.53 1.36 10.32", "O 1.35 6.91 10.32", "Ti 5.47 5.45 10.30", "Ti 8.26 2.78 10.29", "Ti 0.07 0.01 10.29", "Ti 8.26 8.29 10.28", "O 4.16 9.59 10.27", "O 4.21 6.88 10.25", "O 1.32 1.35 10.19", "O 4.15 1.38 10.12"]}, "run_times": ["r²SCAN+rVV10 relaxation of the starting surface in our DFT code, with other functionals' single points, 2 runs (120 atoms): 995 to 2,414 s each on 16 vCPUs (Intel Xeon).", "r²SCAN+rVV10 relaxations of a gas in our DFT code, with other functionals' single points, 7 runs (2 to 5 atoms): 29 to 800 s each on 8 vCPUs (AMD EPYC).", "relaxations with the treatment undone, on the learned potential PET-MAD-S (1.6): 144 s on 16 vCPUs (AMD EPYC).", "HSE06 single points in our DFT code, from r²SCAN+rVV10's states, 2 runs (112 to 120 atoms): 66 to 119 s each on one H100.", "basin hopping on the learned potentials PET-MAD-XS and PET-MAD-S (1.6), 3 runs (112 atoms): 2,126 to 2,191 s each on 16 vCPUs (AMD EPYC, Intel Xeon).", "random changes to structures, with no calculation: 6 s on 4 vCPUs (AMD EPYC).", "relaxations with a learned potential, and not DFT, 3 runs (112 atoms): 2 to 24 s each on one shared H100.", "r²SCAN+rVV10 relaxations of a coverage's candidates in our DFT code, with other functionals' single points (112 atoms): 6,873 s on 16 vCPUs (Intel Xeon).", "r²SCAN+rVV10 relaxations of the surfaces that products leave behind, in our DFT code, with other functionals' single points (107 atoms): 4,173 s on 16 vCPUs (Intel Xeon)."]}